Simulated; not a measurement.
{"formula": "K2TeSe4", "space_group": "C2/m", "property": "relaxed structure and formation energy", "method": {"name": "r²SCAN+rVV10", "program": "dft"}, "notes": ["A learned potential took the relaxation's first steps, and DFT finished it. No distortion of lower symmetry was looked for, except any that an order of spins or orbitals brings, so the crystal may be unstable against one.", "The values with spin–orbit coupling rest on a further run, with no atom moved. All the others leave it out.", "The hull is built from a list of measured and predicted phases of these elements, in the same method. Most of those were relaxed by a learned potential and then loosely by DFT, which in a few left the potential's cell as it was.", "The formation energy is relative to bcc K, trigonal Te and trigonal Se.", "Our list of phases has no other structure of this formula, so none was compared.", "Without spin–orbit coupling, a narrow gap in r²SCAN+rVV10 of a compound of Sb, Te, Hg or Tl can be too wide as well as too narrow."], "values": {"formation_energy_eV_per_atom": -0.738, "energy_above_hull_meV_per_atom": 0, "cohesive_energy_eV_per_atom": 2.9, "band_gap_eV": 0.96, "gap_is_direct": false, "least_direct_gap_eV": 1.17, "density_g_per_cm3": 4.18, "volume_Å3_per_atom": 29.6, "magnetic_order": "none", "formation_energy_with_spin_orbit_eV_per_atom": -0.736, "band_gap_with_spin_orbit_eV": 0.94, "least_direct_gap_with_spin_orbit_eV": 1.15, "dimensions_of_bonding": 3, "is_polar": false, "nearest_neighbours_Å": {"Se–Se": 2.39, "Te–Se": 2.83, "K–Se": 3.34}, "neighbours": {"K": "8 Se at 3.34 to 3.54 Å and 1 Te at 3.65 Å", "Te": "4 Se at 2.83 Å and 2 K at 3.65 Å", "Se": "1 Se at 2.39 Å, 1 Te at 2.83 Å (Se–Se–Te 104°) and 4 K at 3.34 to 3.54 Å"}, "shortest_distances_of_other_pairs_Å": {"K–K": 3.85}, "lowest_mixture_of_other_formulas": [{"formula": "K2TeSe3", "space_group": "C2/c", "share_of_atoms": 0.857, "formation_energy_eV_per_atom": -0.832, "structure_is_by_analogy": true}, {"formula": "Se", "share_of_atoms": 0.143}], "energy_above_that_mixture_meV_per_atom": -25}, "structure": {"cell": {"a": 10.521, "b": 8.358, "c": 5.242, "beta": 115.99}, "sites": [["K", "4i", 0.3216, 0, 0.6664], ["Te", "2a", 0, 0, 0], ["Se", "8j", 0.0884, 0.2444, 0.74]], "relaxed_in": "r²SCAN+rVV10", "before_relaxation": {"source": "a calculated one from the Open Quantum Materials Database", "space_group": "C2/m", "cell": {"a": 10.669, "b": 8.613, "c": 5.375, "beta": 116.48}, "sites": [["K", "4i", 0.3179, 0, 0.6529], ["Te", "2a", 0, 0, 0], ["Se", "8j", 0.0861, 0.2392, 0.7419]]}}, "notes_on_the_results": {"notes": ["The relaxed crystal is itself among the listed phases, one built by analogy.", "No moments survive from a start with parallel spins.", "The band gap is indirect, from Γ to a point near k = (1, 0.36, −0.5). The least direct gap lies at a point near k = (0.75, 0.42, −0.37). Here k is in the reciprocal axes of the conventional cell."], "on_the_method": {"known_error": "On compounds with a large volume per atom in our tests, it missed measured formation enthalpies by 0.06 eV per atom and volumes by 1.7% on average. Its competing phases and elements may have used any of our builds. Put on one zero, their energies agreed within 0.13 meV per atom in nine of ten, but about one magnetic run in fifty ended in another state."}}, "run_times": {"relaxation_and_ground_state": ["The learned potential PET-MAD, first guess at the structure, which DFT may not use (7 atoms): 11 s on 4 vCPUs (AMD EPYC).", "r²SCAN+rVV10 single point, 3 runs (7 atoms): from 12 s (45 k-points, spin-polarised) to 21 s (180 k-points) on 4 vCPUs (Intel Xeon), summing to 46 s.", "r²SCAN+rVV10 relaxation (7 atoms, 45 k-points, 6 steps): 19 s on 4 vCPUs (Intel Xeon).", "r²SCAN+rVV10 single point with band energies (7 atoms, 120 k-points, bands at 190 k-points): 19 s on 16 vCPUs (Intel Xeon).", "r²SCAN+rVV10 single point with band energies, 2 runs (7 atoms, 120 k-points): 7 s (bands at 17 k-points) and 16 s (bands at 32 k-points) on 4 vCPUs.", "r²SCAN+rVV10+SOC single point with band energies (7 atoms, 75 k-points, bands at 12 k-points): 19 s on 16 vCPUs (Intel Xeon).", "Together these used 17 vCPU-minutes."]}}